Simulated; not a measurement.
{"formula": "NbAuGa", "space_group": "P2_1/m", "property": "electric field gradients and quadrupole couplings", "method": {"name": "r²SCAN", "program": "dft", "known_error": "These runs use's own PAW data, which differ from the ground state's."}, "notes": ["The gradients are for atoms at rest. Vzz is the tensor's principal value of largest size. A coupling is the size of eQVzz/h, for the isotope's tabulated quadrupole moment Q (Stone, IAEA, INDC(NDS)-0833, 2021).", "Spin–orbit coupling is left out, which can move the gradients at and beside Au. In our tests it moved some heavy elements' by next to nothing, and Bi's in Bi₂Se₃ by over half."], "caution": "Some of these results are doubtful; see the notes after them.", "structure": {"cell": {"a": 2.983, "b": 4.462, "c": 7.664, "beta": 95.76}, "sites": [["Nb", "2e", 0.1468, 0.25, 0.0988], ["Au", "2e", 0.7248, 0.25, 0.4238], ["Ga", "2e", 0.3601, 0.25, 0.7681]], "relaxed_in": "r²SCAN", "starting_structure": "a calculated one from the Alexandria database"}, "values": {"sites": {"Nb": {"Vzz_1e21_V_per_m2": -4.39, "asymmetry": 0.84, "isotope": "93Nb", "quadrupole_coupling_size_MHz": 34.0, "highest_NQR_line_MHz": 5.33}, "Au": {"Vzz_1e21_V_per_m2": 3.33, "asymmetry": 0.06, "Vzz_axis": "at 71° to its shortest bond (to Ga)", "isotope": "197Au", "quadrupole_coupling_size_MHz": 44.0, "highest_NQR_line_MHz": 22.0}, "Ga": {"Vzz_1e21_V_per_m2": 6.37, "asymmetry": 0.67, "isotope": "69Ga", "quadrupole_coupling_size_MHz": 26.3, "highest_NQR_line_MHz": 14.1}}}, "ground_state": {"method": "r²SCAN", "program": "dft", "energy_above_hull_meV_per_atom": 35, "magnetic_order": "none"}, "notes_on_the_results": {"notes": ["At Au, a coarser mesh of k-points changes the gradient by 7%.", "By Löwdin's projections in the DFT code, Au's d orbitals hold 9.63 electrons, and dxy + dx²−y² − (dxz + dyz)/2 − dz² is −0.03, with z along the axis of Vzz. These counts move charge from anions to cations, so they compare only between sites with like neighbours, and to about 0.03 electron. A positive imbalance makes Vzz more positive, but uneven p orbitals, which aren't counted, often outweigh it.", "The gradient at Au is less sure than the known error says. Those of linear gold(I) were 11 to 38% too small, and those of square-planar gold(III) up to 1.9 mm/s off, most of all where the measured one is near zero.", "At Nb and Ga, a coarser mesh of k-points may change the gradient by up to a quarter, or by 0.04 × 10²¹ V/m² where it is small.", "Where the asymmetry is near 1, Vzz's sign and axis say little."]}, "run_times": {"this_property": ["r²SCAN single point with electric field gradients (6 atoms, 3,840 k-points): 34 s on 16 vCPUs (Intel Xeon).", "r²SCAN single point with electric field gradients on a coarser k-mesh as a check (6 atoms, 1,764 k-points): 37 s on 4 vCPUs (Intel Xeon).", "r²SCAN single point (6 atoms, 910 k-points): 40 s on 4 vCPUs (AMD EPYC).", "Together these used 14 vCPU-minutes."]}}